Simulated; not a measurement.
{"formula": "Ba2SrV2O8", "space_group": "R-3m", "property": "effective masses", "method": {"name": "r²SCAN without spin–orbit coupling or phonons, as the bare bands' conductivity masses, averaged over each edge's carriers at 300 K", "program": "The DFT code and BoltzTraP2 26.3.1", "known_error": "We have no test on bands as narrow as its holes', whose masses depend strongly on the functional, and whose real carriers often hop as small polarons, while in our tests the electrons' masses of 12 semiconductors were 8% off HSE06's."}, "notes": ["A carrier's mass is the harmonic mean over directions.", "The distance to the next band is the least at one k-point, among the states within 0.1 eV of the edge.", "Coordinates of k are in the reciprocal axes of the conventional cell.", "The remaining notes are on the crystal's structure and ground state.", "In our tests on thirteen oxides of pentavalent V, the gap in r²SCAN was from 13% narrower than the measured one to 30% wider, and more often wider."], "caution": "The crystal's structure or ground state is in some doubt; see the notes after the results.", "structure": {"cell": {"a": 5.742, "c": 21.05}, "sites": [["Ba", "6c", 0, 0, 0.2033], ["Sr", "3a", 0, 0, 0], ["V", "6c", 0, 0, 0.4037], ["O", "6c", 0, 0, 0.3237], ["O", "18h", 0.163, 0.837, 0.5694]], "relaxed_in": "r²SCAN", "starting_structure": "a calculated one from the Open Quantum Materials Database"}, "values": {"electron_mass_mₑ": 2.5, "electron_masses_by_direction_mₑ": {"in the ab plane": 2.7, "along c": 2.1}, "electron_density_of_states_mass_mₑ": 4.9, "effective_density_of_conduction_states_at_300_K_per_cm3": 2.7e+20, "conduction_bottom_at": "zone-boundary point k = (0.5, 0, 0.5)", "distance_to_the_next_conduction_band_eV": 0.21, "hole_mass_mₑ": 3.6, "hole_masses_by_direction_mₑ": {"in the ab plane": 4.8, "along c": 2.4}, "hole_density_of_states_mass_mₑ": 6.1, "effective_density_of_valence_states_at_300_K_per_cm3": 3.8e+20, "valence_top_at": "zone-boundary point k = (0, 0, 1.5)", "distance_to_the_next_valence_band_eV": 0.0}, "ground_state": {"method": "r²SCAN", "program": "dft", "energy_above_hull_meV_per_atom": 16, "magnetic_order": "none"}, "notes_on_the_results": {"notes": ["Two bands meet at the valence top, to within 5 meV.", "The remaining notes are on the crystal's structure and ground state.", "Another structure of this formula, one from the Materials Project in space group R3m, lies 7 meV per atom below the crystal."]}, "run_times": {"this_property": ["r²SCAN single point with band energies (13 atoms, 4×4×4 k-mesh, bands at 32 k-points): 10 s on 4 vCPUs (AMD EPYC).", "r²SCAN single point with band energies, 4 runs (13 atoms, 4×4×4 k-mesh): from 6 s (bands at 92 k-points) to 13 s (bands at 320 k-points) on 16 vCPUs (AMD EPYC), summing to 36 s.", "BoltzTraP2, band interpolation and Boltzmann transport (13 atoms, 10 bands, 300 irreducible k-points): 5 s on 4 vCPUs (AMD EPYC).", "Together these used 11 vCPU-minutes."]}}